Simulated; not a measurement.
{"formula": "Sr3N", "space_group": "P6_3/mcm", "property": "electric field gradients and quadrupole couplings", "method": {"name": "r²SCAN+rVV10", "program": "dft", "known_error": "In our tests on 74 crystals, 83 quadrupole couplings of various elements lay typically 10% from the measured ones, and within 25% four times in five, though small ones can be far off."}, "notes": ["The gradients are for atoms at rest. Vzz is the tensor's principal value of largest size. A coupling is the size of eQVzz/h, for the isotope's tabulated quadrupole moment Q (Stone, IAEA, INDC(NDS)-0833, 2021)."], "caution": "Some of these results are doubtful; see the notes after them.", "values": {"sites": {"Sr": {"Vzz_1e21_V_per_m2": 10.9, "asymmetry": 0.45, "isotope": "87Sr", "quadrupole_coupling_size_MHz": 80.1, "highest_NQR_line_MHz": 13.1}, "N": {"Vzz_1e21_V_per_m2": -2.43, "asymmetry": 0.0, "Vzz_axis": "along c", "isotope": "14N", "quadrupole_coupling_size_MHz": 1.2, "highest_NQR_line_MHz": 0.9}}}, "structure": {"cell": {"a": 7.147, "c": 6.693}, "sites": [["Sr", "6g", 0.274, 0, 0.25], ["N", "2b", 0, 0, 0]], "relaxed_in": "r²SCAN+rVV10", "starting_structure": "a calculated one, made by putting other elements into a structure from the Materials Project or the Crystallography Open Database and relaxing it with the learned potential PET-OMat"}, "ground_state": {"method": "r²SCAN+rVV10", "program": "dft", "energy_above_hull_meV_per_atom": 19, "magnetic_order": "none"}, "notes_on_the_results": {"notes": ["By Löwdin's projections, N's p orbital along the axis of Vzz holds 1.45 electrons, and the two across it 1.39 each on average. These counts move charge from anions to cations, so they compare only between sites with like neighbours, and to about 0.03 electron. In our tests an imbalance of under 0.2 electron followed the gradient poorly.", "At Sr, a coarser mesh of k-points may change the gradient by up to a quarter, or by 0.04 × 10²¹ V/m² where it is small."]}, "run_times": {"this_property": ["r²SCAN+rVV10 single point with electric field gradients, 2 runs (8 atoms): 9 s (810 k-points) and 10 s (12×12×12 k-mesh) on 16 vCPUs (AMD EPYC).", "r²SCAN+rVV10 single point (8 atoms, 392 k-points): 21 s on 4 vCPUs (AMD EPYC).", "Together these used 6.5 vCPU-minutes."]}}